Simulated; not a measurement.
{"formula": "HoVB4", "space_group": "Pbam", "property": "orbital make-up of the electronic states", "method": {"name": "r²SCAN, with Löwdin's projections of the states", "program": "our DFT code", "known_error": "In our tests on 61 crystals, our DFT code and VASP agreed within 0.05 eV on a centre and 1 point on a share nine times in ten, but another choice of orbitals often changes a share by 10 to 60% of itself, and typically moves a centre by 0.1 eV, or by 0.3 for an early metal's d and 0.7 for a metal's p."}, "notes": ["Our DFT code projects the states on free atoms' orbitals, made orthogonal by Löwdin's method, and our own script averages over energy, so counts and shares are approximate.", "A shell's centre is the mean energy of the middle 80% of its filled states, over all its element's atoms, and its marks are the means around their 10% and 90% points. Its count includes its share of the bonds, so a formally empty shell has one too.", "Energies are from the Fermi level, and states are counted down to −17 eV. A shell may have gaps between its marks, so its centre is a mean and needn't be a level. Weight in a distant band can pull a mark far out, and the centre too.", "Densities of states are of both spins, and are converged to about 5%, except beside narrow peaks and in dips. Those at the Fermi level are averaged over about 0.1 eV, so beside a steep edge they take in its tail.", "The rest of the states lies in shells that aren't named, such as most elements' outer s, or in no orbital, as between the atoms. Most metals' empty p shells aren't projected on, so their neighbours' counts and shares take in part of that weight.", "The d shell of Ho is wide enough to take in part of the neighbours' states, so its weight in the filled states and at the Fermi level can be too high.", "The remaining notes are on the crystal's structure and ground state.", "Ho is calculated as trivalent, with its 4f electrons held in the core, so their moment and levels are left out. Its PAW file is pslibrary's, regenerated with an added f projector that was set by agreement with VASP."], "values": {"filled_shells": {"Ho 5d": {"electrons_per_atom": 2.1, "centre_eV": -3.67, "lower_mark_eV": -9.4, "upper_mark_eV": -0.7}, "V 3d": {"electrons_per_atom": 3.8, "centre_eV": -2.24, "lower_mark_eV": -6.4, "upper_mark_eV": -0.5}, "B 2p": {"electrons_per_atom": 2.5, "centre_eV": -4.13, "lower_mark_eV": -8.9, "upper_mark_eV": -1.6}}, "states_at_the_fermi_level_per_eV_per_atom": 0.17, "mean_states_per_eV_per_atom_in_ranges_from_the_fermi_level": {"−1.5 to 0 eV": 0.32, "−0.3 to 0 eV": 0.19, "0 to 0.3 eV": 0.23, "0 to 1.5 eV": 0.27}, "shares_at_the_fermi_level_percent": {"V 3d": 58, "B 2p": 20, "Ho 5d": 18, "the rest": 4}, "states_at_the_fermi_level_per_eV_per_atom_of_its_element": {"Ho 5d": 0.18, "V 3d": 0.58, "B 2p": 0.051}}, "structure": {"cell": {"a": 5.984, "b": 11.581, "c": 3.42}, "sites": [["Ho", "4g", 0.1241, 0.1515, 0], ["V", "4g", 0.1271, 0.4171, 0], ["B", "4h", 0.0233, 0.6922, 0.5], ["B", "4h", 0.1149, 0.5475, 0.5], ["B", "4h", 0.1357, 0.9676, 0.5], ["B", "4h", 0.2138, 0.8144, 0.5]], "relaxed_in": "r²SCAN", "starting_structure": "a calculated one from the Materials Project"}, "ground_state": {"method": "r²SCAN", "program": "our DFT code", "energy_above_hull_meV_per_atom": 0, "magnetic_order_without_4f_moments": "none"}, "notes_on_the_results": {"notes": ["Within 1.5 eV of the Fermi level the density of states, per eV and atom and averaged over about 0.1 eV, is highest (0.47) at the upper end of that range. Within 1.5 eV of the Fermi level it is lowest (0.063) at +0.70 eV."]}, "run_times": {"this_property": ["Our DFT code, r²SCAN single point with density of states (24 atoms, 180 k-points, 1,254-point k-mesh for the density of states): 43 s on 16 vCPUs (AMD EPYC)."]}}